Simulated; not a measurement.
{"formula": "AlNSBr3", "space_group": "P2_1/c", "property": "effective masses", "method": {"name": "r²SCAN+rVV10 without spin–orbit coupling or phonons, as the bare bands' conductivity masses, averaged over each edge's carriers at 300 K", "program": "The DFT code and BoltzTraP2 26.3.1", "known_error": "We have no test on crystals of molecules or on bands as narrow as its electrons', whose masses depend strongly on the functional, and whose real carriers often hop as small polarons."}, "notes": ["A carrier's mass is the harmonic mean over directions.", "The distance to the next band is the least at one k-point, among the states within 0.1 eV of the edge.", "Coordinates of k are in the reciprocal axes of the conventional cell."], "caution": "The crystal's structure or ground state is in some doubt; see the notes after the results.", "values": {"electron_mass_mₑ": 13, "electron_masses_by_direction_mₑ": {"at 5° from a": 7.8, "at 5° from the normal to the ab plane": 16, "along b": 30}, "electron_density_of_states_mass_mₑ": 14, "effective_density_of_conduction_states_at_300_K_per_cm3": 1.3e+21, "conduction_bottom_at": "near k = (0.41, 0.17, −0.28)", "distance_to_the_next_conduction_band_eV": 0.0, "hole_mass_mₑ": 2.7, "hole_masses_by_direction_mₑ": {"at 3° from [101]": 1.7, "along b": 4.0, "at 14° from [10−1]": 4.0}, "hole_density_of_states_mass_mₑ": 2.6, "effective_density_of_valence_states_at_300_K_per_cm3": 1e+20, "valence_top_at": "Γ", "distance_to_the_next_valence_band_eV": 0.03}, "structure": {"cell": {"a": 7.477, "b": 9.807, "c": 9.728, "beta": 115.3}, "sites": [["Al", "4e", 0.2273, 0.1296, 0.3391], ["N", "4e", 0.0985, 0.0441, 0.4524], ["S", "4e", 0.145, 0.5304, 0.1173], ["Br", "4e", 0.0642, 0.6691, 0.3726], ["Br", "4e", 0.3733, 0.1743, 0.9538], ["Br", "4e", 0.4115, 0.5334, 0.7903]], "relaxed_in": "r²SCAN+rVV10", "starting_structure": "a measured one from the Crystallography Open Database"}, "ground_state": {"method": "r²SCAN+rVV10", "program": "dft", "energy_above_hull_meV_per_atom": 146, "magnetic_order": "none"}, "notes_on_the_results": {"notes": ["The remaining notes are on the crystal's structure and ground state.", "In our tests on crystals of molecules, so narrow a gap in r²SCAN+rVV10 was typically 25 to 40% narrower than HSE06's, which may itself be too narrow."]}, "run_times": {"this_property": ["r²SCAN+rVV10 single point with band energies, 6 runs (24 atoms, 20 k-points): from 7 s (bands at 1 k-point) to 47 s (bands at 320 k-points) on 16 vCPUs, summing to 2.6 min.", "BoltzTraP2, band interpolation and Boltzmann transport (24 atoms, 10 bands, 427 irreducible k-points): 5 s on 4 vCPUs (Intel Xeon).", "Together these used 43 vCPU-minutes."]}}